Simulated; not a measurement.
{"formula": "C2H5O2N", "space_group": "P2_1", "property": "band gap", "method": {"name": "HSE06, without phonons or spin–orbit coupling, but for the values that name the coupling", "program": "dft", "known_error": "In our tests on crystals of molecules or rare-gas atoms, HSE06's gap was 2 to 4.6 eV narrower than our G₀W₀'s and 3.8 narrower than one measured band gap, though 0.3 above one edge of absorption."}, "notes": ["HSE06's band edges were sought on its k-mesh, at points where the ground state's bands lie at or near their edges, and where its own levels pointed to a narrower gap. So a place that symmetry doesn't fix is usually taken from those bands, and is only rough.", "Coordinates of k are in the reciprocal axes of the conventional cell."], "structure": {"cell": {"a": 5.021, "b": 6.016, "c": 5.384, "beta": 113.94}, "sites": [["C", "2a", 0.1182, 0, 0.2678], ["C", "2a", 0.1442, 0.9826, 0.5589], ["H", "2a", 0.0888, 0.4328, 0.8752], ["H", "2a", 0.128, 0.1765, 0.2236], ["H", "2a", 0.3481, 0.7168, 0.2591], ["H", "2a", 0.3559, 0.912, 0.0372], ["H", "2a", 0.4388, 0.44, 0.6267], ["O", "2a", 0.0824, 0.5155, 0.4015], ["O", "2a", 0.3937, 0.9457, 0.7419], ["N", "2a", 0.3594, 0.8849, 0.232]], "relaxed_in": "r²SCAN+rVV10", "starting_structure": "a measured one from the Crystallography Open Database"}, "values": {"band_gap_eV": 7.0, "gap_type": "indirect", "valence_top_at": "near k = (0.07, 0, 0.23)", "conduction_bottom_at": "near k = (0, 0.39, 0)", "least_direct_gap_eV": 7.12, "least_direct_gap_at": "near k = (0.17, 0.25, −0.13)", "band_gap_with_spin_orbit_eV": 7.0}, "ground_state": {"method": "r²SCAN+rVV10", "program": "dft", "energy_above_hull_meV_per_atom": 91, "band_gap_eV": 5.64, "magnetic_order": "none"}, "notes_on_the_results": {"notes": ["Spin–orbit coupling doesn't change the gap in r²SCAN on this structure, and so is taken not to change HSE06's.", "The remaining notes are on the crystal's structure and ground state.", "Its volume ends 6% smaller than in the measured structure from which it began. The calculation leaves out thermal and zero-point expansion."]}, "run_times": {"this_property": ["HSE06 single point with band energies (20 atoms, 45 k-points, bands at 12 k-points): 17 s on 16 vCPUs (AMD EPYC).", "r²SCAN single point (20 atoms, 60 k-points): 9 s on 4 vCPUs (AMD EPYC).", "r²SCAN single point (20 atoms, 252 k-points): 9 s on 16 vCPUs (AMD EPYC).", "r²SCAN single point with band energies (20 atoms, 60 k-points, bands at 122 k-points): 13 s on 16 vCPUs (AMD EPYC).", "r²SCAN single point with band energies, 2 runs (20 atoms, 60 k-points): 9 s (bands at 10 k-points) and 11 s (bands at 37 k-points) on 4 vCPUs (AMD EPYC).", "r²SCAN+SOC single point with band energies (20 atoms, 60 k-points, with a search for the band edges over many further k-points): 21 s on 16 vCPUs (AMD EPYC).", "Together these used 18 vCPU-minutes.", "Of these, the runs added for a study of the band edges with spin–orbit coupling (methods run: r²SCAN, r²SCAN+SOC) used 13 vCPU-minutes.", "A calculation may also rest on runs that weren't added for it."]}}